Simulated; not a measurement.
{"material": "amorphous SiO₂/largely crystalline HfO₂ with an oxide layer of 50% Rb and 50% Ta", "family": "dipole layers between amorphous silica and largely crystalline hafnia", "design": {"dopant": "Rb", "codopant": "Ta", "share": 50}, "added_cations_1e14_per_cm2": {"Rb": 3.63, "Ta": 3.63}, "method": "Learned potentials made this structure. NEP89 quenched the two films, and PET-MAD relaxed them, and then, with every mass set to 25 u, melted the middle of the stack at 5000 K, held it at 3200 K for 4.5 ps, cooled it to 1400 K in 9 ps and then to 100 K, and relaxed it. r²SCAN at 500 eV (PAW, Γ point, dipole correction) then relaxed it for up to 12 steps, towards 0.12 eV/Å. Atoms tagged 0 stayed where the potentials put them, and those tagged 2 moved as one body. The undoped stacks' and crystalline oxides' values were calculated beforehand in the DFT code, with the same PAW files. A threshold shift is the vacuum step of a blank, which is the same stack with a layer of HfO₂, less this stack's.", "check_against_measurements": "This method missed its check: for six elements, differences between mean shifts were 0.32 V off, where 0.25 was allowed and predicting no change gives 0.44. That supports a large change's direction, and not its size. The other quantities are unchecked. No measured shift was compared for Rb.", "limits": "There is no silicon channel, gate metal or fixed charge, and the layer was put at the interface by hand. The potentials have no explicit long-range electrostatics. PET-MAD's energies favour large dipoles more than r²SCAN's do, so it probably exaggerates differences between layers. The slab's free faces can set its gap. The melt's height is fixed by an assumed volume for each oxide, which the added thickness mostly repeats.", "note": "This is one small glass. Its step scatters from glass to glass by 0.6 to 1.2 V, depending on the layer, so only the mean of many is a prediction. A state's shares are as the DFT code divides it among the atoms, and another division would give other shares.", "zero_of_the_shifts": "The blank only adds HfO₂ to HfO₂, which should shift nothing, yet its vacuum step lies 0.26 ± 0.05 V from that of the stack with no layer, for an unknown cause. So the zero of these shifts is unsure by about that much, and those from the blank were mostly more negative than the measured ones.", "threshold_shift_of_all_cells_V": {"mean": -1.18, "standard_error": 0.084, "cells": 128, "mean_from_the_stack_with_no_layer": -0.916}, "r2SCAN": {"vacuum_step_hafnia_less_silica_eV": 0.249, "slab_gap_eV": 3.344, "highest_filled_state_shares": {"Si": 0.0, "O": 0.94, "Hf": 0.06, "Ta": 0.0, "Rb": 0.0}, "lowest_empty_state_shares": {"Si": 0.01, "O": 0.37, "Hf": 0.15, "Ta": 0.47, "Rb": 0.01}, "threshold_shift_V": -1.667, "largest_force_left_eV_per_angstrom": 0.1, "dopants": {"Rb": {"effective_coordination_number": 5.75, "oxygen_bond_angstrom": 2.881, "share_of_its_oxygens_on_Si": 0.5, "share_of_its_oxygens_on_Hf": 0.42}, "Ta": {"effective_coordination_number": 5.3, "oxygen_bond_angstrom": 1.953, "share_of_its_oxygens_on_Si": 0.16, "share_of_its_oxygens_on_Hf": 0.58}}, "Si_O_Si_bridges": 45, "oxygens_on_one_Si": 6, "O_O_bonds": 0}, "structure_from_the_learned_potentials": {"cell_angstrom": [10.5, 10.5, 30.0], "elements": "Si O O Si Si Si Si O O Si Si O Si O O O O O O Si O O Si O O O O Si O Si O Si O O O O O O Si O O O Si O Si O Si Si O Si O Si Si O O Si O O O O O O O Si O Si O O O O O O O O O Hf Hf Hf O O O Hf O Hf O Hf O Hf Hf Hf O O O Hf O O Hf Hf O O Hf Hf O O O Hf O O Hf O O Hf O O O O O Hf Hf O O Hf O O Hf O O Hf Hf O O O O O O O O O O O Hf O O O Ta O O O Rb O O Ta Rb O O O Ta Ta O Rb O O O Rb", "tags": "00011000001101010111011001100101111101110100111110001101111001001010101012121222221222212211211211212121112211121121212211221222211121121121112211111111111111111111", "positions_angstrom": [[0.76, 0.581, 6.117], [4.452, 4.374, 8.283], [8.65, 3.185, 7.006], [3.616, 3.649, 12.458], [9.742, 5.125, 10.638], [4.683, 7.5, 6.816], [5.706, 1.906, 6.209], [0.191, 9.733, 6.824], [2.17, 0.05, 5.464], [8.631, 1.666, 6.417], [6.186, 7.199, 10.816], [4.589, 7.168, 10.552], [9.533, 9.768, 7.966], [0.513, 5.848, 14.11], [4.379, 6.017, 6.204], [0.396, 4.538, 11.636], [1.183, 1.844, 7.042], [1.708, 0.467, 11.138], [8.446, 4.994, 11.596], [8.147, 0.866, 12.507], [5.341, 3.475, 5.945], [5.675, 10.07, 9.429], [7.666, 5.597, 12.909], [3.704, 10.429, 7.719], [3.813, 7.754, 8.172], [4.394, 10.244, 11.732], [10.24, 6.677, 10.374], [9.352, 4.511, 7.61], [2.787, 3.875, 6.306], [1.241, 5.379, 12.771], [4.206, 8.718, 5.826], [9.664, 6.208, 14.949], [10.242, 10.036, 9.43], [8.638, 6.644, 13.736], [7.8, 10.405, 13.776], [6.941, 0.745, 11.404], [7.197, 1.58, 5.667], [6.555, 8.684, 11.382], [3.239, 4.323, 9.385], [6.437, 6.34, 12.148], [8.646, 0.603, 7.659], [3.734, 4.017, 10.879], [1.56, 3.396, 7.254], [2.054, 3.38, 8.799], [3.303, 7.239, 9.575], [3.367, 2.024, 12.463], [0.924, 7.596, 11.024], [3.271, 0.893, 11.313], [2.075, 8.194, 10.038], [7.62, 7.162, 7.965], [9.89, 1.242, 5.424], [4.726, 0.668, 8.75], [5.891, 10.095, 11.026], [7.135, 4.686, 14.099], [8.622, 8.436, 7.962], [0.202, 10.32, 10.959], [7.08, 6.853, 9.497], [3.868, 1.426, 9.894], [2.289, 4.251, 13.186], [9.582, 4.357, 9.206], [0.354, 4.46, 6.974], [0.252, 8.885, 11.73], [4.675, 0.869, 5.49], [4.265, 4.461, 6.658], [9.608, 0.709, 11.764], [3.661, 10.243, 6.094], [2.59, 5.803, 9.435], [8.454, 5.859, 7.381], [1.786, 6.734, 12.094], [5.608, 1.663, 7.826], [8.072, 2.279, 13.264], [6.298, 7.531, 7.078], [2.254, 3.614, 18.77], [6.595, 1.512, 24.574], [2.193, 9.887, 18.732], [5.157, 1.511, 23.048], [6.207, 1.572, 19.534], [10.413, 5.006, 23.044], [6.269, 10.26, 22.761], [9.04, 5.005, 24.512], [3.744, 6.766, 22.569], [10.407, 1.51, 23.045], [7.512, 3.086, 18.92], [5.155, 8.512, 23.054], [3.742, 10.264, 22.566], [7.742, 10.259, 24.146], [9.002, 3.251, 22.561], [3.726, 6.82, 20.448], [7.745, 6.759, 24.146], [7.746, 3.256, 24.144], [4.799, 6.279, 18.615], [2.355, 8.464, 20.891], [3.784, 8.516, 24.526], [1.105, 5.056, 19.324], [7.653, 1.455, 20.889], [8.995, 6.761, 22.562], [3.43, 10.26, 20.387], [8.86, 10.27, 20.333], [1.343, 8.511, 24.573], [10.193, 4.923, 20.93], [2.492, 6.761, 24.151], [8.958, 3.133, 20.434], [6.278, 3.259, 22.753], [10.075, 1.386, 20.669], [8.551, 2.181, 16.239], [3.388, 3.231, 20.436], [1.029, 3.258, 22.753], [6.601, 5.007, 24.574], [8.518, 3.926, 17.23], [2.48, 1.494, 20.557], [7.982, 5.94, 18.254], [2.494, 3.259, 24.147], [2.447, 7.161, 15.981], [4.807, 0.19, 18.775], [1.022, 6.761, 22.76], [4.861, 8.494, 20.85], [1.02, 10.262, 22.76], [8.78, 6.521, 20.527], [2.49, 10.262, 24.15], [9.036, 8.511, 24.516], [2.39, 5.075, 20.85], [7.208, 1.525, 15.01], [3.785, 1.511, 24.522], [3.751, 3.257, 22.565], [6.148, 4.869, 19.123], [6.27, 6.762, 22.763], [1.349, 5.008, 24.573], [10.406, 8.512, 23.046], [5.162, 5.008, 23.049], [3.865, 4.636, 16.274], [4.919, 1.466, 21.009], [10.126, 8.644, 20.926], [8.992, 10.262, 22.559], [4.974, 5.104, 20.879], [4.967, 3.191, 19.052], [6.596, 8.51, 24.576], [9.958, 3.787, 18.676], [4.756, 4.258, 13.339], [1.343, 1.514, 24.575], [7.907, 8.103, 19.668], [1.086, 8.427, 19.382], [6.044, 0.2, 16.137], [3.789, 5.01, 24.518], [9.036, 1.506, 24.519], [8.766, 7.731, 17.822], [5.285, 6.463, 15.404], [9.415, 4.835, 15.731], [7.594, 4.943, 20.64], [5.665, 8.644, 14.112], [6.529, 4.381, 16.884], [10.229, 6.743, 19.004], [3.933, 6.572, 16.748], [3.294, 1.954, 17.005], [4.588, 8.461, 17.132], [9.723, 7.354, 16.105], [7.321, 8.424, 16.89], [5.475, 4.47, 15.191], [5.954, 9.619, 17.589], [5.544, 2.537, 15.133], [1.084, 9.357, 15.802], [2.269, 6.778, 18.839], [9.834, 9.279, 18.368], [7.374, 0.014, 18.795], [0.097, 2.693, 14.132]]}, "structure_after_r2SCAN": {"cell_angstrom": [10.5, 10.5, 30.0], "elements": "Si O O Si Si Si Si O O Si Si O Si O O O O O O Si O O Si O O O O Si O Si O Si O O O O O O Si O O O Si O Si O Si Si O Si O Si Si O O Si O O O O O O O Si O Si O O O O O O O O O Hf Hf Hf O O O Hf O Hf O Hf O Hf Hf Hf O O O Hf O O Hf Hf O O Hf Hf O O O Hf O O Hf O O Hf O O O O O Hf Hf O O Hf O O Hf O O Hf Hf O O O O O O O O O O O Hf O O O Ta O O O Rb O O Ta Rb O O O Ta Ta O Rb O O O Rb", "tags": "00011000001101010111011001100101111101110100111110001101111001001010101012121222221222212211211211212121112211121121212211221222211121121121112211111111111111111111", "positions_angstrom": [[0.76, 0.581, 6.117], [4.452, 4.374, 8.283], [8.65, 3.185, 7.006], [3.692, 3.489, 12.448], [9.85, 5.056, 10.639], [4.683, 7.5, 6.816], [5.706, 1.906, 6.209], [0.191, 9.733, 6.824], [2.17, 0.05, 5.464], [8.631, 1.666, 6.417], [6.219, 7.091, 10.814], [4.624, 7.038, 10.536], [9.533, 9.768, 7.966], [0.477, 5.587, 13.996], [4.379, 6.017, 6.204], [0.588, 4.438, 11.506], [1.183, 1.844, 7.042], [1.713, 0.348, 11.061], [8.6, 4.864, 11.631], [8.179, 0.653, 12.469], [5.341, 3.475, 5.945], [5.663, 10.047, 9.416], [7.722, 5.389, 12.908], [3.704, 10.429, 7.719], [3.813, 7.754, 8.172], [4.381, 10.165, 11.703], [10.303, 6.618, 10.385], [9.352, 4.511, 7.61], [2.787, 3.875, 6.306], [1.341, 5.266, 12.715], [4.206, 8.718, 5.826], [9.698, 5.85, 14.948], [10.259, 9.964, 9.401], [8.602, 6.412, 13.848], [7.856, 10.017, 13.589], [6.948, 0.655, 11.382], [7.197, 1.58, 5.667], [6.52, 8.586, 11.37], [3.26, 4.284, 9.407], [6.527, 6.17, 12.094], [8.646, 0.603, 7.659], [3.807, 3.938, 10.876], [1.56, 3.396, 7.254], [2.054, 3.38, 8.799], [3.334, 7.19, 9.576], [3.234, 1.913, 12.425], [0.974, 7.535, 11.05], [3.251, 0.793, 11.276], [2.126, 8.147, 10.072], [7.62, 7.162, 7.965], [9.89, 1.242, 5.424], [4.726, 0.668, 8.75], [5.884, 10.014, 11.019], [7.221, 4.347, 13.979], [8.622, 8.436, 7.962], [0.215, 10.223, 10.926], [7.108, 6.805, 9.482], [3.857, 1.399, 9.889], [2.459, 4.245, 13.173], [9.582, 4.357, 9.206], [0.354, 4.46, 6.974], [0.257, 8.81, 11.721], [4.675, 0.869, 5.49], [4.265, 4.461, 6.658], [9.626, 0.623, 11.69], [3.661, 10.243, 6.094], [2.606, 5.763, 9.45], [8.454, 5.859, 7.381], [1.831, 6.69, 12.132], [5.608, 1.663, 7.826], [8.186, 1.953, 13.386], [6.298, 7.531, 7.078], [2.588, 2.78, 18.727], [7.043, 0.708, 24.497], [2.51, 9.17, 18.704], [5.604, 0.707, 22.972], [6.599, 0.823, 19.458], [10.86, 4.202, 22.967], [6.717, 9.456, 22.685], [9.487, 4.201, 24.436], [4.191, 5.962, 22.492], [10.855, 0.707, 22.969], [7.887, 2.343, 18.808], [5.602, 7.708, 22.977], [4.189, 9.46, 22.489], [8.19, 9.456, 24.07], [9.449, 2.447, 22.484], [4.167, 6.057, 20.378], [8.193, 5.955, 24.07], [8.193, 2.452, 24.068], [5.22, 5.583, 18.582], [2.784, 7.637, 20.771], [4.231, 7.712, 24.449], [1.507, 4.283, 19.22], [8.058, 0.698, 20.79], [9.443, 5.957, 22.485], [3.803, 9.51, 20.342], [9.255, 9.475, 20.297], [1.791, 7.707, 24.497], [10.618, 4.127, 20.835], [2.94, 5.957, 24.074], [9.364, 2.33, 20.342], [6.726, 2.455, 22.676], [10.481, 0.604, 20.566], [8.907, 1.598, 16.15], [3.776, 2.449, 20.378], [1.476, 2.455, 22.676], [7.048, 4.203, 24.497], [8.854, 3.307, 17.174], [2.864, 0.721, 20.57], [8.334, 5.227, 18.316], [2.942, 2.455, 24.071], [2.641, 6.583, 15.905], [5.11, -0.502, 18.716], [1.469, 5.957, 22.684], [5.299, 7.708, 20.764], [1.467, 9.458, 22.683], [9.183, 5.663, 20.475], [2.938, 9.458, 24.073], [9.483, 7.707, 24.44], [2.797, 4.331, 20.73], [7.426, 0.959, 15.052], [4.233, 0.707, 24.446], [4.198, 2.453, 22.488], [6.495, 4.119, 19.077], [6.718, 5.958, 22.686], [1.796, 4.204, 24.497], [10.854, 7.708, 22.969], [5.609, 4.204, 22.973], [4.059, 4.033, 16.273], [5.326, 0.691, 20.931], [10.606, 7.895, 20.866], [9.439, 9.458, 22.483], [5.376, 4.305, 20.814], [5.326, 2.427, 18.967], [7.043, 7.706, 24.5], [10.32, 3.088, 18.559], [4.904, 3.796, 13.366], [1.79, 0.71, 24.498], [8.342, 7.373, 19.772], [1.471, 7.66, 19.313], [6.37, -0.486, 16.109], [4.236, 4.206, 24.442], [9.483, 0.702, 24.442], [9.04, 7.066, 17.908], [5.476, 5.888, 15.48], [9.506, 4.421, 15.652], [7.99, 4.112, 20.602], [5.727, 8.122, 14.124], [6.848, 3.745, 16.816], [10.608, 6.006, 18.904], [4.04, 5.954, 16.801], [3.67, 1.25, 16.883], [4.742, 7.836, 17.119], [9.936, 6.926, 16.126], [7.482, 7.565, 17.007], [5.705, 3.957, 15.209], [6.204, 8.893, 17.549], [5.789, 1.99, 15.104], [1.346, 8.917, 15.988], [2.699, 5.994, 18.633], [10.165, 8.595, 18.394], [7.661, -0.813, 18.754], [0.28, 2.446, 13.992]]}, "run_times": ["melt and quench of 2 cells with the learned potential PET-MAD, 64 runs (164 atoms): 2,657 to 6,683 s each on 4 vCPUs (AMD EPYC, Intel Xeon).", "r²SCAN relaxation, 128 runs (164 atoms): 102 to 1,099 s each on 16 vCPUs (AMD EPYC, Intel Xeon).", "HSE06 single point, 4 runs (164 atoms): 450 to 1,037 s each on 16 vCPUs (AMD EPYC, Intel Xeon)."]}